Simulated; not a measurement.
{"formula": "FrTlNiF6", "space_group": "Imma", "property": "effective masses", "method": {"name": "r²SCAN+U without spin–orbit coupling or phonons, as the bare bands' conductivity masses, averaged over each edge's carriers at 300 K", "program": "The DFT code and BoltzTraP2 26.3.1"}, "notes": ["A carrier's mass is the harmonic mean over directions.", "The distance to the next band is the least at one k-point, among the states within 0.1 eV of the edge.", "Spin–orbit coupling on its heavy atoms can change the masses markedly.", "The moments are held in their order, which a real crystal may have lost at 300 K. Another order, even of nearly the same energy, can halve or double a heavy mass.", "Values are capped at 50 mₑ. A heavier mass is only rough, and the interpolation's noise can make it far too light.", "These masses can depend strongly on the U, and with the same U two codes differed by a quarter in one of our tests. Real carriers in such a crystal may hop as small polarons, which are left out.", "Coordinates of k are in the reciprocal axes of the conventional cell.", "The remaining notes are on the crystal's structure and ground state.", "Nearly all the compounds of Fr from which the hull is built are copies of like elements' compounds, so a missing competing phase is likelier than usual.", "In our tests on five chlorides and bromides, the gap in r²SCAN with a U was up to 1.5 eV too narrow. We have tested no fluoride, whose gap may be several eV too narrow.", "r²SCAN+U can choose the wrong magnetic order, or give one to a crystal that really has none."], "caution": "Some of these results are doubtful; see the notes after them.", "structure": {"cell": {"a": 7.567, "b": 7.941, "c": 10.666}, "sites": [["Fr", "4e", 0, 0.25, 0.5922], ["Tl", "4a", 0, 0, 0], ["Ni", "4c", 0.25, 0.25, 0.25], ["F", "4e", 0, 0.25, 0.2959], ["F", "4e", 0, 0.25, 0.9056], ["F", "16j", 0.2164, 0.0685, 0.1197]], "relaxed_in": "r²SCAN+U (U = 2.4 eV on Ni)", "starting_structure": "a guess, made by putting other elements into another crystal's structure, with its cell estimated from like compounds, by learned potentials and a fit to DFT's volumes"}, "values": {"electron_mass_mₑ": 0.79, "electron_masses_by_direction_mₑ": {"along b": 0.7, "along a": 0.8, "along c": 0.89}, "electron_density_of_states_mass_mₑ": 0.76, "effective_density_of_conduction_states_at_300_K_per_cm3": 1.7e+19, "conduction_bottom_at": "Γ", "distance_to_the_next_conduction_band_of_its_spin_eV": 1.52, "hole_mass_mₑ": 5.6, "hole_masses_by_direction_mₑ": {"along a": 1.9, "along b": "over 50", "along c": "over 50"}, "hole_density_of_states_mass_mₑ": 13, "effective_density_of_valence_states_at_300_K_per_cm3": 1.2e+21, "valence_top_at": "near k = (0, 0.56, 0)", "distance_to_the_next_valence_band_of_its_spin_eV": 0.02}, "ground_state": {"method": "r²SCAN+U", "program": "dft", "energy_above_hull_meV_per_atom": 0, "magnetic_order": "antiferromagnetic"}, "notes_on_the_results": {"notes": ["Holes, whose edge lies at a point near k = (0, 0.56, 0): 1.90 mₑ along a, 170 along b and 430 along c, with a harmonic mean of 5.60. Their density-of-states mass, with all bands and valleys, is 13.3 mₑ. At the edge's own wavevector, the next band of its spin lies 0.08 eV lower. Among the states within 0.1 eV of the edge, that vertical distance falls to about 0.02 eV."], "on_the_method": {"known_error": "We have no test on magnets or on bands as narrow as its holes', whose masses depend strongly on the functional and the U, and whose real carriers often hop as small polarons."}}, "run_times": {"this_property": ["r²SCAN+U single point with band energies, 6 runs (18 atoms, 5×5×5 k-mesh, spin-polarised): from 50 s (bands at 1 k-point) to 2.6 min (bands at 299 k-points) on 16 vCPUs (Intel Xeon), summing to 11 min.", "BoltzTraP2, band interpolation and Boltzmann transport (18 atoms, 10 bands, 470 irreducible k-points): 8 s on 4 vCPUs (AMD EPYC).", "Together these used 2.8 vCPU-hours."]}}